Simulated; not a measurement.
{"molecule": "MeNH2", "what": "How methylamine ionises, takes up an electron and breaks into ions, in the gas", "formula": "CH5N", "smiles": "CN", "about": "Each species is calculated as one molecule in vacuum, in its lowest form found. Molecules are chosen to fill series, and some have never been made.", "series": ["The ions of the primary amines RNH2, in the gas", "The ions of alkylamines, in the gas", "The ions of CNHₙ, in the gas", "Ions by the loss of H from the primary amines RNH2, in the gas", "Ions by the loss of H from alkylamines, in the gas", "Ions by the loss of H from CNHₙ, in the gas", "Ions by the loss of NH2 from the primary amines RNH2, in the gas"], "method": {"program": "PySCF 2.15.1, with density fitting. Our own code converges most of its orbitals, by direct minimisation, moves the atoms, and does some of its sums in a faster order.", "structures": "Relaxed in ωB97X-D3(BJ) and def2-TZVP (def2-SVP on C and H past 12 atoms), with core potentials beyond Kr, and with diffuse s and p functions for an anion. Differences of its forces gave the harmonic vibrations. Hirshfeld's charges and spins rest on spherical, spin-restricted Hartree–Fock atoms in their ground configurations, with fractional fillings.", "search": "A neutral's shapes, conformers and spins were searched with the learned potential OrbMol-v2, and then with DFT. Each ion was relaxed in its likely spins, first in def2-SVP, from the neutral's structure, from forms that the potential proposed and, with up to 8 atoms, from stretched and bent ones. It's the lowest form that any start reached, even if its bonds changed. Other isomers weren't searched for, and may lie lower.", "energies": "Differences of single points on those structures, with all electrons and scalar relativity (X2C), in x2c-TZVPPall with diffuse s, p and d functions (on H, x2c-TZVPall with a diffuse s). Each electronic state is the lowest found in ωB97X-D3(BJ), and the other methods start from it. Open shells are unrestricted, and so is a singlet where that was found to lower it. The main method is ωB97M-V, whose VV10 term is added after convergence, and B2GP-PLYP is a double hybrid. Each species has the spin that is lowest in ωB97M-V, unless all three other functionals put another lower. PBE0, and r²SCAN more so, tend to spread a hole or an extra electron too widely, which makes such ions too stable. An anion counts only if it holds its electron, in ωB97M-V and at its own structure, since the energy of one that doesn't depends on the basis.", "CCSD(T)": "On BHandHLYP's determinant of the same state, in x2c-QZVPPall with diffuse s to f functions (on H, x2c-TZVPPall with diffuse s and p). The empty orbitals are cut to the natural ones with fillings over about 10⁻⁴, and MP2 adds the rest. The valence is correlated, with the outer core of groups 1 to 12 and the filled d shell of groups 13 and 14. It isn't extrapolated to a complete basis.", "shared_terms": "Every method's value includes the same spin–orbit shift, from two-component X2C with Boettger's screening, in a split-valence basis, with 30% exact and 70% non-collinear Slater exchange, whose spin part is scaled where a transition metal's spin would otherwise change. In tests that scaling itself lowered a state by up to 0.14 eV (2% of an ionisation energy), and which states had it isn't recorded. The shift can also miss much of a degenerate level's lowering, which matters most in small radicals of heavy metals. Adiabatic values and thresholds are for 0 K, with the same unscaled zero-point energies. Vertical ones have none. An affinity is positive where the anion lies below the neutral.", "neutrals_whose_search_was_refined_in_PBE0-D3(BJ)_in_dft": ["MeNH2", "NHMe", "CH3", "NH2"]}, "checks_against_measurements": ["On 58 measured vertical ionisation energies of main-group molecules (all closed-shell, and mostly halides, hydrides and organics), ωB97M-V is off by a mean of 0.14 eV (1.3%), which passes the limit of 3% that was set beforehand, as do its trends. Its mean signed error is -0.7%, and its largest is 0.64 eV. Its differences between related molecules are 8% off, and 123 of the 123 that are clearly not zero have the right sign. The other methods' mean errors are PBE0-D3(BJ) 2.6% on 58, r²SCAN-D4 3.9% on 58, B2GP-PLYP-D3(BJ) 1.5% on 58, CCSD(T) 0.8% on 57.", "On 34 measured adiabatic ionisation energies of main-group molecules (mostly small hydrides, halides and alkyls, and none of Ga, In, Sn or Zn), ωB97M-V is off by a mean of 0.16 eV (1.6%), which passes the limit of 3% that was set beforehand, as do its trends. Its mean signed error is -1.5%, and its largest is 0.49 eV. Its differences between related molecules are 6% off, and 62 of the 63 that are clearly not zero have the right sign. The other methods' mean errors are PBE0-D3(BJ) 2.0% on 52, r²SCAN-D4 2.6% on 52, B2GP-PLYP-D3(BJ) 1.4% on 52, CCSD(T) 0.7% on 52. Cases that ωB97M-V was probably fitted to don't count for it.", "On 16 measured thresholds of dissociative ionisation (of halomethanes, three hydrides and three carbonyls), ωB97M-V is off by a mean of 0.25 eV (2.1%), which passes the limit of 3% that was set beforehand, as do its trends. Its mean signed error is -2.1%, and its largest is 0.86 eV. Its differences between related molecules are 8% off, and 20 of the 21 that are clearly not zero have the right sign. The other methods' mean errors are PBE0-D3(BJ) 0.8% on 16, r²SCAN-D4 2.1% on 16, B2GP-PLYP-D3(BJ) 4.0% on 16, CCSD(T) 1.0% on 14.", "Vertical affinities and the other thresholds have no check of their own."], "check_of_the_search": "120 of these molecules, of up to 25 atoms, were drawn at random and calculated again from other starts, with twice the search. Of 63 main-group ones, 59 kept their ionisation energies and adiabatic affinity within 0.05 eV (about 0.5% of an ionisation energy), and in 1 a value changed by over 0.2 eV or only one search found the ion. Of 57 with a transition metal, 54 kept their ionisation energies and adiabatic affinity within 0.05 eV (about 0.5% of an ionisation energy), and in none a value changed by over 0.2 eV or only one search found the ion.", "check_in_a_second_code": "Psi4 1.11 repeated ωB97M-V's single points for 56 small molecules drawn at random, from its own first guess and with no search for the electronic state. Of 99 adiabatic ionisation energies and affinities, 88 agree within 0.02 eV (about 0.2% of an ionisation energy, or 1% of an affinity), and 9 differ by over 0.1 eV. In 8 of those Psi4's total energies are the higher, as they would be if it stopped in a higher state. The median difference is 0.3 meV. ", "ionisation": {"vertical_ionisation_energy": {"eV": {"ωB97M-V": 9.67, "PBE0-D3(BJ)": 9.53, "r²SCAN-D4": 9.43, "B2GP-PLYP-D3(BJ)": 9.65, "CCSD(T)": 9.74}, "agreement": "They agree on its sign, and span 0.31 eV (3% of ωB97M-V's).", "of_which_eV": {"spin–orbit": 0.0}}, "adiabatic_ionisation_energy": {"eV": {"ωB97M-V": 8.92, "PBE0-D3(BJ)": 8.78, "r²SCAN-D4": 8.69, "B2GP-PLYP-D3(BJ)": 8.9, "CCSD(T)": 9.01}, "agreement": "They agree on its sign, and span 0.32 eV (4% of ωB97M-V's).", "of_which_eV": {"zero-point": -0.07, "spin–orbit": 0.0}}, "the_ion's_relaxation_from_the_neutral's_structure_in_ωB97M-V_eV": -0.68, "the_orbital_that_is_emptied_in_ωB97M-V": {"percent_on": {"N 2p": 77, "H 1s": 12, "N 2s": 6}, "rms_radius_Å": 1.3, "without_that_electron_it_is_a": "doublet"}}, "attachment": {"notes": ["At the neutral's structure, MeNH2⁻ isn't bound in these calculations, so no vertical affinity is given.", "No form of MeNH2⁻ was found that holds its electron and lies less than 1 eV above MeNH2, in ωB97X-D3(BJ) and without zero-point energy."]}, "breaking": {"a_threshold_is": "The least energy that an electron has to bring, for two parts at rest in their lowest forms. An ion can appear later than that, since no barrier or rate of breaking is calculated, and attachment happens only at the molecule's resonances, which aren't calculated either. A negative threshold means that the step gives out energy. To break a bond into neutrals or an ion pair, an electron usually has to excite the molecule first, which can take several eV more than the energy given. Only the breaks that are listed were calculated, and another, such as one within a ligand or the loss of H2 or HX, may need less.", "breaks": [{"parts": [{"species": "NHMe", "name": "methylaminyl radical", "spins": {"NHMe": "doublet", "NHMe⁺": "singlet", "NHMe⁻": "singlet"}, "in_ωB97M-V_eV": {"adiabatic ionisation energy, to NHMe⁺ (rearranged)": 5.94, "adiabatic electron affinity": 0.39}, "notes": ["NHMe⁺ has 1 stretched or broken C–H bond (2.00 Å) and 1 new N–H contact at a bonding distance (1.02 Å).", "In the search's def2-SVP, the lowest form with the neutral's bonds is a triplet 3.9 eV higher, which may not be a minimum."]}, {"species": "H", "name": "hydrogen atom", "spins": {"H": "doublet", "H⁺": "singlet", "H⁻": "singlet"}, "in_ωB97M-V_eV": {"adiabatic ionisation energy": 13.45, "adiabatic electron affinity": 0.76}}], "thresholds": [{"bond dissociation energy at 0 K": "MeNH2 → NHMe + H", "eV": {"ωB97M-V": 4.19, "PBE0-D3(BJ)": 4.05, "r²SCAN-D4": 3.97, "B2GP-PLYP-D3(BJ)": 4.12, "CCSD(T)": 4.21}, "agreement": "They agree on its sign, and span 0.24 eV (6% of ωB97M-V's).", "of_which_eV": {"zero-point": -0.41, "spin–orbit": 0.0}}, {"dissociative ionisation": "e⁻ + MeNH2 → NHMe⁺ (rearranged) + H + 2 e⁻", "eV": {"ωB97M-V": 10.13, "PBE0-D3(BJ)": 10.14, "r²SCAN-D4": 10.16, "B2GP-PLYP-D3(BJ)": 10.08, "CCSD(T)": 10.16}, "agreement": "They agree on its sign, and span 0.08 eV (1% of ωB97M-V's).", "of_which_eV": {"zero-point": -0.27, "spin–orbit": 0.0}, "dissociation_energy_of_MeNH2⁺_into_these_in_ωB97M-V_eV": 1.21}, {"dissociative ionisation": "e⁻ + MeNH2 → NHMe + H⁺ + 2 e⁻", "eV": {"ωB97M-V": 17.64, "PBE0-D3(BJ)": 17.68, "r²SCAN-D4": 17.57, "B2GP-PLYP-D3(BJ)": 17.7, "CCSD(T)": 17.81}, "agreement": "They agree on its sign, and span 0.24 eV (1% of ωB97M-V's).", "of_which_eV": {"zero-point": -0.41, "spin–orbit": 0.0}, "dissociation_energy_of_MeNH2⁺_into_these_in_ωB97M-V_eV": 8.72}, {"dissociative attachment": "e⁻ + MeNH2 → NHMe⁻ + H", "eV": {"ωB97M-V": 3.8, "PBE0-D3(BJ)": 3.78, "r²SCAN-D4": 3.72, "B2GP-PLYP-D3(BJ)": 3.76, "CCSD(T)": 3.77}, "agreement": "They agree on its sign, and span 0.08 eV (2% of ωB97M-V's).", "of_which_eV": {"zero-point": -0.47, "spin–orbit": 0.0}}, {"dissociative attachment": "e⁻ + MeNH2 → NHMe + H⁻", "eV": {"ωB97M-V": 3.42, "PBE0-D3(BJ)": 3.46, "r²SCAN-D4": 3.29, "B2GP-PLYP-D3(BJ)": 3.61, "CCSD(T)": 3.49}, "agreement": "They agree on its sign, and span 0.32 eV (9% of ωB97M-V's).", "of_which_eV": {"zero-point": -0.41, "spin–orbit": 0.0}}, {"ion pair": "e⁻ + MeNH2 → NHMe⁺ (rearranged) + H⁻ + e⁻", "eV": {"ωB97M-V": 9.37, "PBE0-D3(BJ)": 9.56, "r²SCAN-D4": 9.48, "B2GP-PLYP-D3(BJ)": 9.57, "CCSD(T)": 9.44}, "agreement": "They agree on its sign, and span 0.20 eV (2% of ωB97M-V's).", "of_which_eV": {"zero-point": -0.27, "spin–orbit": 0.0}}]}, {"parts": [{"species": "CH3", "name": "methyl radical", "spins": {"CH3": "doublet", "CH3⁺": "singlet", "CH3⁻": "singlet"}, "in_ωB97M-V_eV": {"adiabatic ionisation energy": 9.74, "adiabatic electron affinity": 0.05}}, {"species": "NH2", "name": "amino radical", "spins": {"NH2": "doublet", "NH2⁺": "triplet", "NH2⁻": "singlet"}, "in_ωB97M-V_eV": {"adiabatic ionisation energy": 11.11, "adiabatic electron affinity": 0.67}}], "thresholds": [{"bond dissociation energy at 0 K": "MeNH2 → CH3 + NH2", "eV": {"ωB97M-V": 3.58, "PBE0-D3(BJ)": 3.5, "r²SCAN-D4": 3.23, "B2GP-PLYP-D3(BJ)": 3.46, "CCSD(T)": 3.52}, "agreement": "They agree on its sign, and span 0.35 eV (10% of ωB97M-V's).", "of_which_eV": {"zero-point": -0.42, "spin–orbit": 0.0}}, {"dissociative ionisation": "e⁻ + MeNH2 → CH3⁺ + NH2 + 2 e⁻", "eV": {"ωB97M-V": 13.32, "PBE0-D3(BJ)": 13.49, "r²SCAN-D4": 13.38, "B2GP-PLYP-D3(BJ)": 13.24, "CCSD(T)": 13.33}, "agreement": "They agree on its sign, and span 0.25 eV (2% of ωB97M-V's).", "of_which_eV": {"zero-point": -0.38, "spin–orbit": 0.0}, "dissociation_energy_of_MeNH2⁺_into_these_in_ωB97M-V_eV": 4.4}, {"dissociative ionisation": "e⁻ + MeNH2 → CH3 + NH2⁺ + 2 e⁻", "eV": {"ωB97M-V": 14.69, "PBE0-D3(BJ)": 14.59, "r²SCAN-D4": 14.31, "B2GP-PLYP-D3(BJ)": 14.54, "CCSD(T)": 14.65}, "agreement": "They agree on its sign, and span 0.38 eV (3% of ωB97M-V's).", "of_which_eV": {"zero-point": -0.48, "spin–orbit": 0.0}, "dissociation_energy_of_MeNH2⁺_into_these_in_ωB97M-V_eV": 5.78}, {"dissociative attachment": "e⁻ + MeNH2 → CH3⁻ + NH2", "eV": {"ωB97M-V": 3.53, "PBE0-D3(BJ)": 3.57, "r²SCAN-D4": 3.36, "B2GP-PLYP-D3(BJ)": 3.51, "CCSD(T)": 3.47}, "agreement": "They agree on its sign, and span 0.21 eV (6% of ωB97M-V's).", "of_which_eV": {"zero-point": -0.45, "spin–orbit": 0.0}}, {"dissociative attachment": "e⁻ + MeNH2 → CH3 + NH2⁻", "eV": {"ωB97M-V": 2.91, "PBE0-D3(BJ)": 2.96, "r²SCAN-D4": 2.7, "B2GP-PLYP-D3(BJ)": 2.81, "CCSD(T)": 2.8}, "agreement": "They agree on its sign, and span 0.26 eV (9% of ωB97M-V's).", "of_which_eV": {"zero-point": -0.43, "spin–orbit": 0.0}}, {"ion pair": "e⁻ + MeNH2 → CH3⁺ + NH2⁻ + e⁻", "eV": {"ωB97M-V": 12.65, "PBE0-D3(BJ)": 12.95, "r²SCAN-D4": 12.85, "B2GP-PLYP-D3(BJ)": 12.59, "CCSD(T)": 12.61}, "agreement": "They agree on its sign, and span 0.36 eV (3% of ωB97M-V's).", "of_which_eV": {"zero-point": -0.39, "spin–orbit": 0.0}}]}, {"parts": [{"species": "CH2NH2", "name": "aminomethyl radical", "spins": {"CH2NH2": "doublet", "CH2NH2⁺": "singlet", "CH2NH2⁻": "singlet"}, "in_ωB97M-V_eV": {"adiabatic ionisation energy": 6.24, "adiabatic electron affinity": -0.55}}, {"species": "H", "name": "hydrogen atom", "spins": {"H": "doublet", "H⁺": "singlet", "H⁻": "singlet"}, "in_ωB97M-V_eV": {"adiabatic ionisation energy": 13.45, "adiabatic electron affinity": 0.76}}], "thresholds": [{"bond dissociation energy at 0 K": "MeNH2 → CH2NH2 + H", "eV": {"ωB97M-V": 3.89, "PBE0-D3(BJ)": 3.75, "r²SCAN-D4": 3.7, "B2GP-PLYP-D3(BJ)": 3.83, "CCSD(T)": 3.94}, "agreement": "They agree on its sign, and span 0.24 eV (6% of ωB97M-V's).", "of_which_eV": {"zero-point": -0.38, "spin–orbit": 0.0}}, {"dissociative ionisation": "e⁻ + MeNH2 → CH2NH2⁺ + H + 2 e⁻", "eV": {"ωB97M-V": 10.13, "PBE0-D3(BJ)": 10.14, "r²SCAN-D4": 10.16, "B2GP-PLYP-D3(BJ)": 10.08, "CCSD(T)": 10.16}, "agreement": "They agree on its sign, and span 0.08 eV (1% of ωB97M-V's).", "of_which_eV": {"zero-point": -0.27, "spin–orbit": 0.0}, "dissociation_energy_of_MeNH2⁺_into_these_in_ωB97M-V_eV": 1.21}, {"dissociative ionisation": "e⁻ + MeNH2 → CH2NH2 + H⁺ + 2 e⁻", "eV": {"ωB97M-V": 17.34, "PBE0-D3(BJ)": 17.39, "r²SCAN-D4": 17.31, "B2GP-PLYP-D3(BJ)": 17.4, "CCSD(T)": 17.54}, "agreement": "They agree on its sign, and span 0.23 eV (1% of ωB97M-V's).", "of_which_eV": {"zero-point": -0.38, "spin–orbit": 0.0}, "dissociation_energy_of_MeNH2⁺_into_these_in_ωB97M-V_eV": 8.43}, {"dissociative attachment": "e⁻ + MeNH2 → CH2NH2⁻ + H", "eV": {"ωB97M-V": 4.44, "PBE0-D3(BJ)": 4.46, "r²SCAN-D4": 4.44, "B2GP-PLYP-D3(BJ)": 4.46, "CCSD(T)": 4.44}, "agreement": "They agree on its sign, and span 0.02 eV (0% of ωB97M-V's).", "of_which_eV": {"zero-point": -0.44, "spin–orbit": 0.0}}, {"dissociative attachment": "e⁻ + MeNH2 → CH2NH2 + H⁻", "eV": {"ωB97M-V": 3.13, "PBE0-D3(BJ)": 3.17, "r²SCAN-D4": 3.02, "B2GP-PLYP-D3(BJ)": 3.32, "CCSD(T)": 3.22}, "agreement": "They agree on its sign, and span 0.30 eV (10% of ωB97M-V's).", "of_which_eV": {"zero-point": -0.38, "spin–orbit": 0.0}}, {"ion pair": "e⁻ + MeNH2 → CH2NH2⁺ + H⁻ + e⁻", "eV": {"ωB97M-V": 9.37, "PBE0-D3(BJ)": 9.56, "r²SCAN-D4": 9.48, "B2GP-PLYP-D3(BJ)": 9.57, "CCSD(T)": 9.44}, "agreement": "They agree on its sign, and span 0.20 eV (2% of ωB97M-V's).", "of_which_eV": {"zero-point": -0.27, "spin–orbit": 0.0}}]}], "notes": ["In ωB97M-V the lowest dissociative ionisation here is e⁻ + MeNH2 → NHMe⁺ (rearranged) + H + 2 e⁻, at 10.13 eV. It's the lowest in the other methods too.", "Of the thresholds given, the lowest whose ion keeps its own bonds is e⁻ + MeNH2 → CH2NH2⁺ + H + 2 e⁻, at 10.13 eV.", "In ωB97M-V the lowest dissociative attachment here is e⁻ + MeNH2 → CH3 + NH2⁻, at 2.91 eV. It's the lowest in the other methods too."]}, "structures": [{"species": "MeNH2", "spin": "singlet", "in_ωB97X-D3(BJ)": {"parts": [{"part": "CH3", "count": 1, "distances_Å": {"C–H": [1.093, 1.093, 1.1]}, "Hirshfeld_charge_e": 0.04}, {"part": "NH2", "count": 1, "distances_Å": {"C–N": 1.462, "N–H": [1.012, 1.012]}, "Hirshfeld_charge_e": -0.04}], "zero_point_energy_eV": 1.754, "harmonic_wavenumbers_cm⁻¹": "301 839 979 1086 1176 1354 1466 1505 1524 1673 3008 3094 3132 3542 3619", "atoms_Å": "C 0.000 0.000 0.000; N 1.436 -0.014 0.273; H -0.275 -0.197 -1.046; H -0.410 0.974 0.279; H -0.492 -0.750 0.625; H 1.835 -0.912 0.029; H 1.911 0.682 -0.290"}}, {"species": "MeNH2⁺", "spin": "doublet", "⟨S²⟩_in_ωB97M-V": 0.75, "starts_relaxed": {"by the learned potential": 34, "by DFT": 8}, "in_ωB97X-D3(BJ)": {"parts": [{"part": "CH3", "count": 1, "distances_Å": {"C–H": [1.091, 1.092, 1.113]}, "Hirshfeld_charge_e": 0.41, "Hirshfeld_spin": 0.22}, {"part": "NH2", "count": 1, "distances_Å": {"C–N": 1.414, "N–H": [1.021, 1.021]}, "Hirshfeld_charge_e": 0.59, "Hirshfeld_spin": 0.78}], "zero_point_energy_eV": 1.682, "harmonic_wavenumbers_cm⁻¹": "71 709 910 995 1085 1242 1344 1416 1483 1634 2897 3105 3187 3473 3580", "atoms_Å": "C 0.000 0.000 0.000; N 1.353 -0.003 0.412; H -0.009 -0.237 -1.088; H -0.439 0.991 0.119; H -0.557 -0.793 0.502; H 1.819 -0.862 0.707; H 1.925 0.842 0.376"}}], "run_times": ["ωB97X-D3(BJ) relaxations of a neutral species, with its vibrations, and its single points in four functionals and with spin–orbit coupling, and its ions at that structure, its Hartree–Fock orbitals and its dipole in small fields, in PySCF, 6 runs (1 to 7 atoms): 6 to 126 s each on 4 vCPUs (AMD EPYC).", "CCSD(T) in a quadruple-zeta basis, in PySCF, 17 runs (1 to 7 atoms): 4 to 38 s each on 4 vCPUs (AMD EPYC).", "search over the ions' shapes, conformers and spins, with the learned potential OrbMol-v2, 5 runs (3 to 7 atoms): 16 to 38 s each on 4 vCPUs (AMD EPYC).", "ωB97X-D3(BJ) relaxations of a cation, with its vibrations, and its single points in four functionals and with spin–orbit coupling, in PySCF, 6 runs (1 to 7 atoms): 4 to 101 s each on 4 vCPUs (AMD EPYC).", "ωB97X-D3(BJ) relaxations of an anion, in PySCF (7 atoms): 35 s on 4 vCPUs (AMD EPYC).", "ωB97X-D3(BJ) relaxations of an anion, with its vibrations, and its single points in four functionals and with spin–orbit coupling, in PySCF, 5 runs (1 to 6 atoms): 4 to 123 s each on 4 vCPUs (AMD EPYC).", "search over shapes, conformers and spins, with the learned potential OrbMol-v2 (6 atoms): 18 s on 4 vCPUs (AMD EPYC)."]}